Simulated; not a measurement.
{"formula": "SrAu2S2", "space_group": "I4_1/amd", "property": "point defect", "of": {"defect": "Ba on Au's site"}, "method": {"name": "r²SCAN+rVV10 supercell at one k-point, searched from several starting structures in PBEsol, corrected for its size, and set against HSE06's band edges", "program": "VASP 6.6.1, with our DFT code for the band edges and the permittivity, and pydefect 0.10.1 for the correction"}, "notes": ["Charges from +1 to −1 were calculated, in a supercell of 50 atoms whose images lie 11.6 Å apart. There, at one mean-value k-point, away from Γ, VASP relaxed ten defect structures with PBEsol, and then, with r²SCAN+rVV10, the best at each charge that the defect held. A relaxation stops, often at its first step in the second functional, once it is predicted to gain under 4 meV more in the first or 8 meV in the second, and that gain is counted. One that runs out of steps may have up to 50 meV left. The size correction (after Kumagai and Oba) uses a static permittivity of 10.6 to 13.2 by axis.", "Only the nearest neighbours are listed, so longer bonds may be left out.", "The remaining notes are on the crystal's structure and ground state.", "The gap in r²SCAN+rVV10 is typically 20 to 30% too narrow, by our tests.", "With spin–orbit coupling a gap in r²SCAN+rVV10 is usually too narrow, so it needn't be nearer the real one than the gap without."], "caution": "Some of these results are doubtful; see the notes after them.", "structure": {"origin_choice": 2, "cell": {"a": 6.139, "c": 12.59}, "sites": [["Sr", "4a", 0, 0.75, 0.125], ["Au", "8d", 0, 0, 0.5], ["S", "8e", 0, 0.25, 0.1123]], "relaxed_in": "r²SCAN+rVV10", "starting_structure": "a calculated one, made by putting other elements into a structure from the Materials Project or the Crystallography Open Database and relaxing it with the learned potential PET-OMat"}, "values": {"stable_charges": null, "transition_levels": null, "formation_energy_with_fermi_level_at_valence_band_top_eV": null, "formation_energy_with_fermi_level_in_mid_gap_eV": null}, "ground_state": {"method": "r²SCAN+rVV10", "program": "our DFT code", "energy_above_hull_meV_per_atom": 6, "magnetic_order": "none"}, "notes_on_the_results": {"notes": ["The band edges are HSE06's, by our DFT code, 2.4 eV apart. Aligned by the mean electrostatic potential, HSE06's valence-band top lies 0.41 eV below r²SCAN+rVV10's, and its conduction-band bottom 0.23 eV above r²SCAN+rVV10's, whose gap is 1.79 eV with the supercell's settings. These values leave out spin–orbit coupling, which narrows the ground state's gap by 0.19 eV. Unless it is said below, a deep level stays put while those edges move, so its depth changes by that edge's shift.", "The defect's levels aren't settled, since at a charge of −1 the whole cell rearranged. Started from the same rearrangement, the perfect supercell gains nothing that matters in PBEsol, so the rearrangement is the defect's own, and reaches too far for this cell.", "The study goes on without counting those runs of the defect, so none of the numbers below is settled. That leaves no calculated state at a charge of −1, though one there may be stable. It may lie far lower, so any formation energy below may be far too high, and any charge beyond those that were calculated is a guess. As the Fermi level rises through the gap, the defect's charge goes from +1 to 0. (+1/0) isn't settled: at a charge of 0, not every starting structure settled in the search for a distortion that traps its electron. It isn't known whether the defect can turn negative.", "At a charge of +1, it has 4 S at 2.87 to 3.33 Å and 3 Au at 3.19 to 3.42 Å, where Au had 2 S at 2.32 Å and 1 Au at 3.07 Å, and lies 0.6 Å off the site.", "Formation energy, not settled: 2.59 eV with the Fermi level in mid-gap (1.38 eV at the valence-band top and 3.79 eV or less at the conduction-band bottom), under the conditions of growth that favour the defect most, with chemical potentials, counted from the elements at 0 K, of −4.97 eV for Ba and 0.00 eV for Au, in equilibrium with elemental Au, solid AuS from our own calculations and solid BaAu₂S₂. These energies put the crystal 6 meV per atom above its competing phases of other formulas, which is within the functional's error, so it is taken as level with them, which narrows the chemical potentials' range or fixes them.", "At a charge of −1 at least one starting structure didn't settle, or rearranged the whole cell, and is left out.", "These further numbers aren't settled. A state at a charge of −1 isn't counted, since the whole cell rearranged. If it is counted, then by r²SCAN+rVV10's own states, at +1 and −1, (+1/−1) lies 0.36 eV below the conduction-band bottom. At a charge of 0 the search for a trapped electron found one that is bound by 0.34 eV, but its atoms hadn't come to rest. The distortion that traps the electron costs 1.02 eV, so that its light would peak at 1.07 eV. With a calculated band mass of 0.22 free-electron masses, a hydrogen-like model would bind the electron at a charge of 0 by roughly 0.02 eV."], "on_the_method": {"known_error": "Twenty donors' levels were 0.15 eV from measured ones on average, but the seven deeper than 0.1 eV were 0.4 off and the worst 1.4; formation energies were 0.5 eV off for Schottky and Frenkel pairs, nearly all in halides, and a like calculation of neutral oxygen vacancies was 0.8 eV off."}}, "run_times": {"this_property": ["Our DFT code, r²SCAN single point, 2 runs (10 atoms): 11 s (36 k-points) and 11 s (144 k-points) on 4 vCPUs (AMD EPYC).", "Our DFT code, r²SCAN single point with band energies, 2 runs (10 atoms, 36 k-points): 9 s (bands at 19 k-points) and 16 s (bands at 49 k-points) on 4 vCPUs (AMD EPYC).", "Our DFT code, HSE06 single point with band energies (10 atoms, 75 k-points, bands at 2 k-points): 58 s on 16 vCPUs (AMD EPYC).", "Our DFT code, r²SCAN single point with band energies (10 atoms, 75 k-points, bands at 4 k-points): 7 s on 4 vCPUs (AMD EPYC).", "Our DFT code, r²SCAN DFPT Γ-point phonons, permittivity and Born charges with their ground state (10 atoms, 75 k-points, further k-points of its own for the field's response): 44 s on 16 vCPUs (AMD EPYC).", "pydefect, finite-size charge corrections, 12 runs: 2 s each on 4 vCPUs (Intel Xeon), summing to 24 s.", "Its runs, timed or not, include those on the perfect crystal, and any on an element, but not those behind its hull of competing phases."]}}